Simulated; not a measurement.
{"reaction": "W(NMe2)6 → WH(NMe2)5 + MeN=CH2", "what": "β-Hydride elimination from NMe2 in hexakis(dimethylamido)tungsten, in the gas", "ligands": {"NMe2": "dimethylamido"}, "about": "Each species is calculated as one uncharged molecule in vacuum, in its lowest form found, whatever its form in a real solid, liquid or vapour. Molecules are chosen to fill series, and some have never been made.", "series": ["β-Hydride elimination from X in WX6, in the gas"], "method": {"program": "The DFT code, in Gaussian basis sets, with all electrons and scalar relativity (X2C).", "structures": "Shapes, conformers and spins were searched with the learned potential OrbMol-v2. The lowest few of each spin were then relaxed in PBE0-D3(BJ), which also gave the harmonic vibrations. That used x2c-TZVPPall on C and H, and the energies' basis on other atoms.", "energies": "Single points on those structures, each with a search for lower electronic states, in x2c-TZVPPall (quadruple zeta from K on) with added diffuse functions, and with no counterpoise correction. Open shells are unrestricted, and so is a singlet where that lowers it. Each species has the spin that is lowest in ωB97M-V, which is the main method. ωB97M(2) is a double hybrid.", "thermal_terms": "An ideal gas at 1 bar, of rigid rotors with PBE0-D3(BJ)'s unscaled harmonic vibrations. The entropy of modes under about 100 cm⁻¹ is damped by Grimme's formula. Only one conformer counts, so entropies and free energies of floppy molecules are rough. All the methods share these terms, and the spin–orbit shift.", "charges_and_bond_orders": "Intrinsic charges and spin populations come from the DFT code's own form of intrinsic atomic orbitals, and bond orders are Wiberg–Mayer indices in similar orbitals.", "spin_orbit_coupling": "Its shift is that of self-consistent two-component PBE0, in a triple-zeta basis with spin–orbit core potentials on heavy atoms. A light degenerate radical has its first-order lowering instead, and a free F, Cl or Br atom has its hydride's shift plus that lowering (an atom's from the DFT code's built-in PBE atom)."}, "check_against_measurements": "This kind of step is unchecked, as the check had no such case. On 16 measured enthalpies of reductive elimination (of H2, CH4, SiH4 or a halogen, mostly from groups 13 and 14), ωB97M-V is off by a mean of 11 kJ/mol (3.7%), and passes the marks that were set beforehand.", "check_of_the_search": "Of 139 random reactions that were searched again, with 2.5 times the effort and other random starts, 0 of 263 species and 2 of 32 saddles came out over 4 kJ/mol lower. The largest fall in a barrier was 41 kJ/mol (13%). The reaction enthalpies moved by a mean of 0.1 kJ/mol (0.04%). That leaves out 1 whose repeat hadn't ended.", "products_less_reactants": {"enthalpy_at_298_K_kJ_per_mol": {"ωB97M-V": 162.8, "PBE0-D3(BJ)": 179.5, "r²SCAN-D4": 177.2, "ωB97M(2)": 183.2}, "agreement": "The 4 values agree on its sign. They span 20 kJ/mol, or 13% of ωB97M-V's.", "its_parts_kJ_per_mol": {"ωB97M-V electronic energy": 180.8, "spin–orbit shift": -0.3, "PBE0-D3(BJ) zero-point energy": -21.4, "heating to 298 K": 3.7}, "PBE0-D3(BJ)_entropy_at_298_K_J_per_mol_K": 227, "ωB97M-V_Gibbs_energy_at_1_bar_kJ_per_mol": {"298 K": 95, "500 K": 50, "700 K": 7}, "D3(BJ)_dispersion's_part_of_PBE0's_value_kJ_per_mol": 34.5}, "barrier": {"path": "One step, in the reactant's spin, in which a hydrogen moves from the ligand's β carbon to the centre, through a four-membered ring. No other mechanism was searched, and one may be faster.", "search": "It's the lowest found in 48 tries with the learned potential OrbMol-v2, refined in PBE0-D3(BJ). It was followed downhill to both sides in PBE0-D3(BJ) too.", "check_against_measurements": "This reaction counts as unchecked, as the check had too few cases like it. A check on 9 measured activation energies (of β-hydride elimination from alkyls of B, Al and Ga, and of the decay of SiH4, Si2H6 and GeH4) missed its marks, as only 5 gave a saddle in PBE0. With ωB97M-V added for such saddles, 9 of the same cases give one, and ωB97M-V is off by a mean of 10 kJ/mol (6.3%), and most on Si2H6, whose saddle lies under its products. Its changes between like molecules are 83% off, and too few are clear for a verdict.", "from_the_separate_reactants_to_the_saddle_without_tunnelling": {"enthalpy_at_298_K_kJ_per_mol": {"ωB97M-V": 259.1, "PBE0-D3(BJ)": 247.9, "r²SCAN-D4": 237.6, "ωB97M(2)": 264.1}, "agreement": "The 4 values agree on its sign. They span 27 kJ/mol, or 10% of ωB97M-V's.", "its_parts_kJ_per_mol": {"ωB97M-V electronic energy": 272.2, "spin–orbit shift": -0.9, "PBE0-D3(BJ) zero-point energy": -11.0, "heating to 298 K": -1.3}, "PBE0-D3(BJ)_entropy_at_298_K_J_per_mol_K": 17, "ωB97M-V_Gibbs_energy_at_1_bar_kJ_per_mol": {"298 K": 254, "500 K": 251, "700 K": 248}, "D3(BJ)_dispersion's_part_of_PBE0's_value_kJ_per_mol": 1.4}, "saddle_in_PBE0-D3(BJ)": {"imaginary_wavenumber_cm⁻¹": 290, "breaking": [{"bond": "C–H", "length_Å": 1.407, "order": 0.43}, {"bond": "W–N", "length_Å": 3.1, "order": 0.27}], "forming": [{"bond": "W–H", "length_Å": 1.78, "order": 0.41}], "moving_hydrogen's_intrinsic_charge_e": -0.04, "centre's_intrinsic_charge_e": 1.5, "atoms_Å": "W 0.000 0.000 0.000; C 2.458 1.383 1.342; N 1.347 1.510 0.423; C 1.532 2.791 -0.229; H 2.443 2.173 2.107; H 3.411 1.493 0.802; H 2.475 0.420 1.834; H 2.485 2.837 -0.779; H 1.576 3.599 0.515; H 0.732 3.031 -0.925; C -1.707 2.440 0.711; N -1.653 1.007 0.531; C -2.977 0.475 0.753; H -2.315 2.922 -0.068; H -2.178 2.686 1.673; H -0.715 2.880 0.704; H -3.016 -0.587 0.533; H -3.279 0.628 1.799; H -3.723 0.986 0.130; C 0.174 0.094 3.020; N 0.473 -0.618 1.806; C 1.312 -1.766 2.045; H -0.451 0.959 2.813; H -0.362 -0.563 3.719; H 1.081 0.438 3.536; H 0.851 -2.433 2.785; H 1.475 -2.330 1.129; H 2.297 -1.480 2.446; C -1.691 -2.220 -1.376; N -1.100 -1.680 -0.166; C -1.442 -2.576 0.917; H -2.787 -2.235 -1.288; H -1.414 -1.627 -2.243; H -1.382 -3.263 -1.528; H -1.239 -2.129 1.885; H -0.896 -3.528 0.844; H -2.509 -2.831 0.871; C -0.457 1.350 -2.500; N -1.345 0.423 -2.760; C -2.723 0.805 -2.620; H -0.767 2.405 -2.423; H 0.544 1.214 -2.905; H -0.014 1.347 -1.164; H -3.196 0.843 -3.610; H -2.865 1.786 -2.144; H -3.278 0.065 -2.040; C 2.464 -0.179 -1.830; N 1.383 -0.873 -1.167; C 1.375 -2.238 -1.646; H 2.525 0.855 -1.510; H 3.423 -0.668 -1.612; H 2.341 -0.202 -2.922; H 2.394 -2.646 -1.612; H 0.735 -2.867 -1.035; H 1.036 -2.306 -2.688"}}, "rates": {"method": "Transition-state theory for this one path, with no tunnelling or recrossing. It's capped where the step or its reverse would outrun the collisions of hard spheres 5 Å across. It's the forward rate alone, in the high-pressure limit, so a small molecule at a reactor's pressure can be far slower, and a surface far faster. The rates aren't checked against measurements, and an error of 10 kJ/mol changes one 8-fold at 300 °C. The methods share their entropies, whose error can be tenfold too, and isn't in the spread.", "200 °C": {"log10_of_the_rate_per_s": {"ωB97M-V": -14.7, "PBE0-D3(BJ)": -13.5, "r²SCAN-D4": -12.4, "ωB97M(2)": -15.3}, "spread_across_methods_in_powers_of_ten": 2.9, "in_ωB97M-V": {"set_by": "the saddle", "ΔH_kJ_per_mol": 258, "log10_of_the_prefactor_of_exp(−ΔH/RT)_per_s": 13.8}}, "300 °C": {"log10_of_the_rate_per_s": {"ωB97M-V": -9.7, "PBE0-D3(BJ)": -8.7, "r²SCAN-D4": -7.7, "ωB97M(2)": -10.1}, "spread_across_methods_in_powers_of_ten": 2.4, "in_ωB97M-V": {"set_by": "the saddle", "ΔH_kJ_per_mol": 258, "log10_of_the_prefactor_of_exp(−ΔH/RT)_per_s": 13.8}}, "400 °C": {"log10_of_the_rate_per_s": {"ωB97M-V": -6.1, "PBE0-D3(BJ)": -5.3, "r²SCAN-D4": -4.5, "ωB97M(2)": -6.5}, "spread_across_methods_in_powers_of_ten": 2.1, "in_ωB97M-V": {"set_by": "the saddle", "ΔH_kJ_per_mol": 257, "log10_of_the_prefactor_of_exp(−ΔH/RT)_per_s": 13.8}}}, "species": [{"species": "W(NMe2)6", "name": "hexakis(dimethylamido)tungsten", "formula": "C12H36N6W", "spin": "singlet", "starts_relaxed": {"by the learned potential": 48, "by DFT, until clearly higher": 1}, "in_PBE0-D3(BJ)": {"bonds_to_the_centre": [{"ligand": "NMe2", "count": 6, "distances_Å": {"W–N": 2.021}, "bond_order": 0.86, "relaxed_force_constant_N_per_m": 288, "ligand's_intrinsic_charge_e": -0.27}], "angles_degrees": {"N–W–N": [90, 180]}, "centre's_charge_e": {"intrinsic": 1.62, "Bader": 2.74}, "dipole_moment_D": 0.0, "highest_filled_level_eV": -5.65, "orbital_gap_eV": 4.54, "zero_point_energy_kJ_per_mol": 1299.8, "entropy_at_298_K_J_per_mol_K": 707, "strongest_harmonic_infrared_bands_[cm⁻¹,km/mol]": [[542, 298], [993, 999], [1255, 257], [2971, 1801], [3000, 525]], "atoms_Å": "W 0.000 0.000 0.000; C 1.995 1.965 1.335; N 1.127 1.663 0.220; C 1.211 2.765 -0.712; H 1.747 2.943 1.775; H 3.045 2.030 1.013; H 1.917 1.209 2.109; H 2.255 2.963 -0.996; H 0.833 3.694 -0.259; H 0.641 2.563 -1.612; C -1.520 2.240 1.510; N -1.549 0.926 0.908; C -2.883 0.396 1.069; H -2.248 2.912 1.031; H -1.801 2.190 2.573; H -0.534 2.685 1.434; H -2.971 -0.588 0.621; H -3.157 0.324 2.132; H -3.628 1.059 0.604; C -0.015 -0.487 3.061; N 0.649 -0.673 1.791; C 1.859 -1.426 2.029; H -0.978 -0.006 2.934; H -0.170 -1.451 3.568; H 0.596 0.124 3.743; H 1.631 -2.436 2.402; H 2.450 -1.516 1.124; H 2.475 -0.944 2.802; C -1.952 -1.990 -1.359; N -1.125 -1.664 -0.219; C -1.243 -2.745 0.733; H -2.983 -2.212 -1.049; H -1.974 -1.175 -2.074; H -1.583 -2.893 -1.870; H -0.586 -2.594 1.582; H -0.996 -3.711 0.267; H -2.276 -2.837 1.101; C -0.074 0.355 -3.079; N -0.647 0.675 -1.791; C -1.764 1.565 -2.012; H 0.348 1.250 -3.559; H -0.843 -0.030 -3.765; H 0.709 -0.390 -2.986; H -2.560 1.068 -2.586; H -1.458 2.440 -2.604; H -2.180 1.914 -1.073; C 2.810 -0.327 -1.268; N 1.547 -0.929 -0.910; C 1.585 -2.313 -1.324; H 2.839 0.721 -0.989; H 3.649 -0.844 -0.779; H 2.990 -0.405 -2.350; H 2.424 -2.842 -0.848; H 0.664 -2.826 -1.067; H 1.744 -2.400 -2.409"}}, {"species": "WH(NMe2)5", "name": "pentakis(dimethylamido)hydridotungsten", "formula": "C10H31N5W", "spin": "singlet", "starts_relaxed": {"by the learned potential": 40, "by DFT, until clearly higher": 1}, "in_PBE0-D3(BJ)": {"bonds_to_the_centre": [{"ligand": "H", "count": 1, "distances_Å": {"W–H": 1.768}, "bond_order": 0.62, "relaxed_force_constant_N_per_m": 177, "ligand's_intrinsic_charge_e": -0.36}, {"ligand": "NMe2", "count": 2, "distances_Å": {"W–N": 2.009}, "bond_order": 0.9, "relaxed_force_constant_N_per_m": 279, "ligand's_intrinsic_charge_e": -0.24}, {"ligand": "NMe2", "count": 2, "distances_Å": {"W–N": 1.979}, "bond_order": 0.95, "relaxed_force_constant_N_per_m": 303, "ligand's_intrinsic_charge_e": -0.2}, {"ligand": "NMe2", "count": 1, "distances_Å": {"W–N": 2.041}, "bond_order": 0.81, "relaxed_force_constant_N_per_m": 262, "ligand's_intrinsic_charge_e": -0.31}], "angles_degrees": {"H–W–N": [79, 88, 180], "N–W–N": [89, 90, 92, 101, 158, 176]}, "centre's_charge_e": {"intrinsic": 1.55, "Bader": 2.65}, "dipole_moment_D": 1.43, "highest_filled_level_eV": -5.16, "orbital_gap_eV": 4.0, "zero_point_energy_kJ_per_mol": 1099.3, "entropy_at_298_K_J_per_mol_K": 674, "strongest_harmonic_infrared_bands_[cm⁻¹,km/mol]": [[995, 719], [1791, 341], [2977, 849], [2981, 424], [3014, 374]], "atoms_Å": "W 0.000 0.000 0.000; H -0.696 -1.416 0.797; C -2.886 -0.119 -1.128; N -1.873 0.605 -0.405; C -2.470 1.756 0.232; H -2.484 -1.036 -1.548; H -3.315 0.489 -1.938; H -3.715 -0.390 -0.460; H -3.236 1.454 0.960; H -1.723 2.357 0.745; H -2.971 2.394 -0.509; C -0.244 -0.808 -2.876; N -0.105 -1.270 -1.514; C -0.142 -2.708 -1.456; H -1.129 -1.242 -3.360; H -0.331 0.275 -2.925; H 0.629 -1.109 -3.472; H -1.137 -3.095 -1.722; H 0.099 -3.053 -0.455; H 0.572 -3.139 -2.171; C -1.097 0.190 2.871; N -0.195 0.662 1.854; C 0.676 1.690 2.377; H -1.837 -0.479 2.441; H -1.607 1.034 3.353; H -0.559 -0.355 3.662; H 1.437 1.976 1.655; H 1.184 1.359 3.293; H 0.095 2.587 2.636; C 2.731 -1.226 -0.529; N 1.818 -0.717 0.468; C 2.319 -1.039 1.780; H 2.811 -2.321 -0.471; H 3.742 -0.825 -0.374; H 2.410 -0.956 -1.533; H 3.286 -0.553 1.974; H 1.613 -0.743 2.549; H 2.482 -2.122 1.872; C 2.186 2.052 -0.847; N 0.804 1.636 -0.919; C 0.086 2.574 -1.752; H 2.759 1.380 -0.214; H 2.646 2.076 -1.844; H 2.267 3.070 -0.438; H 0.527 2.621 -2.758; H -0.958 2.285 -1.847; H 0.135 3.591 -1.339"}}, {"species": "MeN=CH2", "name": "N-methylmethanimine", "formula": "C2H5N", "smiles": "C=NC", "spin": "singlet"}], "run_times": ["search over shapes, conformers and spins, with the learned potential OrbMol-v2, 3 runs (8 to 55 atoms): 23 to 1,081 s each on 4 vCPUs (AMD EPYC).", "PBE0-D3(BJ) relaxations and vibrations, in the DFT code, 2 runs (47 to 55 atoms): 915 to 1,070 s each on 32 vCPUs (AMD EPYC, Intel Xeon).", "single points in four functionals, with PBE0's charges and bond orders, in the DFT code, 3 runs (47 to 55 atoms): 366 to 501 s each on 32 vCPUs (AMD EPYC).", "PBE0-D3(BJ) relaxations and vibrations, in the DFT code (8 atoms): 34 s on 4 vCPUs (AMD EPYC).", "single points in four functionals, with PBE0's charges and bond orders, in the DFT code (8 atoms): 23 s on 4 vCPUs (AMD EPYC).", "PBE0 single points without and with spin–orbit coupling, in the DFT code, 3 runs (47 to 55 atoms): 57 to 103 s each on 16 vCPUs (AMD EPYC).", "PBE0 single points without and with spin–orbit coupling, in the DFT code (8 atoms): 4 s on 4 vCPUs (AMD EPYC).", "search for the saddle point, with the learned potential OrbMol-v2 (55 atoms): 3,430 s on 4 vCPUs (AMD EPYC).", "PBE0-D3(BJ) saddle search and vibrations, in the DFT code (55 atoms): 2,554 s on 32 vCPUs (AMD EPYC)."]}